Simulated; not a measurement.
{"formula": "Ni2Rh3Pt8", "space_group": "P-1", "property": "orbital make-up of the electronic states", "method": {"name": "r²SCAN, with Löwdin's projections of the states", "program": "our DFT code", "known_error": "In our tests on 61 crystals, our DFT code and VASP agreed within 0.05 eV on a centre and 1 point on a share nine times in ten, but another choice of orbitals often changes a share by 10 to 60% of itself, and typically moves a centre by 0.1 eV, or by 0.3 for an early metal's d and 0.7 for a metal's p."}, "notes": ["Our DFT code projects the states on free atoms' orbitals, made orthogonal by Löwdin's method, and our own script averages over energy, so counts and shares are approximate.", "A shell's centre is the mean energy of the middle 80% of its filled states, over all its element's atoms, and its marks are the means around their 10% and 90% points. Its count includes its share of the bonds, so a formally empty shell has one too.", "Energies are from the Fermi level, and states are counted down to −12 eV. A shell may have gaps between its marks, so its centre is a mean and needn't be a level. Weight in a distant band can pull a mark far out, and the centre too.", "Densities of states are of both spins, and are converged to about 5%, except beside narrow peaks and in dips. Those at the Fermi level are averaged over about 0.1 eV, so beside a steep edge they take in its tail.", "The rest of the states lies in shells that aren't named, such as most elements' outer s, or in no orbital, as between the atoms. Most metals' empty p shells aren't projected on, so their neighbours' counts and shares take in part of that weight.", "These states are calculated without spin–orbit coupling, which would split Pt 5d.", "The remaining notes are on the crystal's structure and ground state.", "The magnetic orders were compared without spin–orbit coupling, which is strong on Rh, and can change which is lowest.", "r²SCAN can give a metal moments that are too large, or that the real one lacks, and can choose the wrong order."], "structure": {"cell": {"a": 4.725, "b": 6.114, "c": 7.216, "alpha": 94.73, "beta": 109, "gamma": 104.94}, "sites": [["Ni", "2i", 0.3861, 0.7697, 0.924], ["Rh", "1a", 0, 0, 0], ["Rh", "2i", 0.309, 0.6143, 0.5417], ["Pt", "2i", 0.0726, 0.158, 0.3818], ["Pt", "2i", 0.1571, 0.309, 0.773], ["Pt", "2i", 0.2327, 0.4595, 0.1523], ["Pt", "2i", 0.4577, 0.9281, 0.2962]], "relaxed_in": "r²SCAN", "starting_structure": "a calculated one from the Alexandria database"}, "values": {"filled_shells": {"Ni 3d": {"electrons_per_atom": 8.7, "centre_eV": -2.24, "lower_mark_eV": -4.3, "upper_mark_eV": -0.7}, "Rh 4d": {"electrons_per_atom": 8.2, "centre_eV": -2.76, "lower_mark_eV": -5.7, "upper_mark_eV": -0.5}, "Pt 5d": {"electrons_per_atom": 8.9, "centre_eV": -3.64, "lower_mark_eV": -6.2, "upper_mark_eV": -0.8}}, "states_at_the_fermi_level_per_eV_per_atom": 1.22, "mean_states_per_eV_per_atom_in_ranges_from_the_fermi_level": {"−1.5 to 0 eV": 1.36, "−0.3 to 0 eV": 1.29, "0 to 0.3 eV": 1.1, "0 to 1.5 eV": 0.7}, "shares_at_the_fermi_level_percent": {"Pt 5d": 52, "Rh 4d": 29, "Ni 3d": 15, "the rest": 5}, "states_at_the_fermi_level_per_eV_per_atom_of_its_element": {"Ni 3d": 1.18, "Rh 4d": 1.52, "Pt 5d": 1.03}}, "ground_state": {"method": "r²SCAN", "program": "our DFT code", "energy_above_hull_meV_per_atom": 29, "magnetic_order": "ferromagnetic"}, "notes_on_the_results": {"notes": ["Within 1.5 eV of the Fermi level the density of states, per eV and atom and averaged over about 0.1 eV, is highest (1.51) at −1.45 eV. Within 1.5 eV of the Fermi level it is lowest (0.27) at +1.35 eV."]}, "run_times": {"this_property": ["Our DFT code, r²SCAN single point with density of states (13 atoms, 288 k-points, 1,920-point k-mesh for the density of states, spin-polarised): 7.4 min on 16 vCPUs (Intel Xeon)."]}}